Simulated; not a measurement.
{"material": "Cu₃Al with Ni on 2 of 18 Cu sites and Pb on 1 of 6 Al sites", "family": "alloyed compounds of solder joints and wire bonds", "design": {"compound": "Cu3Al", "pad_additive": "Ni", "pad_percent": 10, "solder_additive": "Pb", "solder_percent": 20}, "formula": "Cu16Ni2Al5Pb", "started_from": "a structure of the plain compound from a list of calculated crystals, which a learned potential may have relaxed", "space_group_of_that_start": "Pmmn", "method": "r²SCAN, at 0 K, with the cell and atoms relaxed and without spin–orbit coupling", "check_against_measurements": {"summary": "For plain compounds the change of volume passed its check against diffraction, where differences between two missed by 1.6 percentage points (root mean square, 106 crystals), or 2.1 for those of Fe and Co (19). So did an additive's effect on it in alloys without Fe or Co, missing by 0.8 in 10 series. The heat was compared with calorimetry on 52 crystals, and on 11 additions, whose effects it missed by 3.7 kJ for each mole of atoms, against a bar of 2.5, and the energy above rivals is unchecked.", "properties": {"change of volume": {"bar": "missed, with an error in an additive's effect of 1.01 percentage points in alloys with Fe or Co, the only ones that missed, against a bar of 1 and 1.7 for predicting no change", "least_change_taken_as_resolved": "2.2 percentage points"}, "heat of reaction": {"bar": "missed, with an error in a change of 11 kJ for each mole of atoms, against a bar of 8 and 27 for predicting no change", "least_change_taken_as_resolved": "11.1 kJ/mol of atoms"}}}, "warnings": "The compound is in the lowest of the ordered structures that were tried, which isn't always the one that is known, and it may form only when hot or under pressure. Most measured compounds of Cu, Ni, Fe and Co give out more heat than is calculated, so a positive heat needn't mean that one doesn't form. The rivals are the elements and a list of binary compounds, calculated in the same way, with no solid solutions or ternary compounds. Phonons aren't tested.", "volume_change_on_forming_from_the_solid_elements_percent": -5.48, "heat_of_formation_kJ_per_mole_of_atoms": -13.33, "energy_above_its_rivals_kJ_per_mole_of_atoms": 7.28, "rivals_lowest_mixture_by_shares_of_the_atoms": {"Cu": 0.292, "Pb": 0.042, "Cu3Al": 0.5, "NiAl": 0.167}, "largest_move_of_an_atom_on_relaxing_angstrom": 0.15, "largest_strain_of_the_cells_shape_percent": 1.8, "passes_the_test_of_stability": false, "test_of_stability": "On relaxing, no atom moves by over 0.6 Å and the cell's shape strains by at most 12%. The crystal also lies at most 5 kJ for each mole of atoms above its rivals, or, if the compound without additives already lies above its own rivals, at most 5 kJ more than that.", "volume_cubic_angstrom_per_atom": 12.397, "density_g_per_cm3": 8.239, "structure_before_relaxing": {"cell_angstrom": [[6.2086, 0.0, 0.0], [2.8665, 6.0212, 0.0], [0.4757, 1.248, 7.9648]], "symbols": ["Al", "Al", "Cu", "Cu", "Cu", "Cu", "Cu", "Cu", "Pb", "Al", "Cu", "Cu", "Cu", "Cu", "Cu", "Ni", "Al", "Al", "Cu", "Cu", "Cu", "Ni", "Cu", "Cu"], "fractional_positions": [[0.55853, 0.22073, 0.77927], [0.44147, 0.27927, 0.22073], [0.39059, 0.55471, 0.94529], [0.60941, 0.94529, 0.05471], [0.80859, 0.22117, 0.02975], [0.64254, 0.55327, 0.19581], [0.19141, 0.27883, 0.97025], [0.02413, 0.6134, 0.13753], [0.2252, 0.8874, 0.1126], [0.10814, 0.94593, 0.55407], [0.05725, 0.22137, 0.27863], [0.27608, 0.61196, 0.38804], [0.47525, 0.88783, 0.36309], [0.3092, 0.21994, 0.52914], [0.85808, 0.9455, 0.30358], [0.6908, 0.28006, 0.47086], [0.89186, 0.55407, 0.44593], [0.7748, 0.6126, 0.8874], [0.72392, 0.88804, 0.61196], [0.94275, 0.27863, 0.72137], [0.14192, 0.5545, 0.69642], [0.97587, 0.8866, 0.86247], [0.52475, 0.61217, 0.63691], [0.35746, 0.94673, 0.80419]]}, "structure_after_relaxing": {"cell_angstrom": [[6.1506, 0.0433, -0.0526], [2.8815, 6.0819, 0.0333], [0.4128, 1.3359, 7.9898]], "symbols": ["Al", "Al", "Cu", "Cu", "Cu", "Cu", "Cu", "Cu", "Pb", "Al", "Cu", "Cu", "Cu", "Cu", "Cu", "Ni", "Al", "Al", "Cu", "Cu", "Cu", "Ni", "Cu", "Cu"], "fractional_positions": [[0.56669, 0.21719, 0.76861], [0.45045, 0.27681, 0.23012], [0.38883, 0.55152, 0.93227], [0.6285, 0.94865, 0.05515], [0.78727, 0.24248, 0.02232], [0.64744, 0.54633, 0.19844], [0.20074, 0.29052, 0.96665], [0.0222, 0.60021, 0.14319], [0.21378, 0.89254, 0.10416], [0.10104, 0.94912, 0.56076], [0.04976, 0.22774, 0.28507], [0.2821, 0.60052, 0.40111], [0.47286, 0.88837, 0.37039], [0.3051, 0.22193, 0.52726], [0.85156, 0.94177, 0.31609], [0.69701, 0.27652, 0.47632], [0.88251, 0.54871, 0.44774], [0.78267, 0.61785, 0.88742], [0.72002, 0.8869, 0.60796], [0.95051, 0.27675, 0.72662], [0.13935, 0.55375, 0.6914], [0.96336, 0.88853, 0.84847], [0.52825, 0.60911, 0.6393], [0.36796, 0.94618, 0.79316]]}, "additives_sites": "One ordered arrangement, the lowest that the learned potential PET-MAD found on relaxing candidates. It also gave the starting volume.", "run_times": ["search of arrangements with the learned potential PET-MAD (24 atoms): 56 s on 16 vCPUs (AMD EPYC).", "r²SCAN relaxation of the cell (24 atoms): 1,087 s on 16 vCPUs (AMD EPYC).", "r²SCAN relaxation of the cell (24 atoms): 811 s on 60 vCPUs (AMD EPYC).", "r²SCAN bands in the DFT code (24 atoms): 161 s on 60 vCPUs (Intel Xeon)."]}